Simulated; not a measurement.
{"formula": "Ba2SmInTe5", "space_group": "Cmc2_1", "property": "an insulator's quasiparticle gap, as photoemission measures it", "method": {"name": "G₀W₀, starting from the crystal as relaxed in r²SCAN+rVV10", "program": "dft", "settings": {"start": "HSE06"}, "as_run": ["G₀W₀ from HSE06, by the DFT code, on the structure that r²SCAN+rVV10 relaxed in the DFT code, with the screening's full dependence on frequency and without spin–orbit coupling or phonons."], "by_quantity": ["band gap, least direct gap: G₀W₀ from HSE06"], "in_general": "One step of many-body perturbation theory corrects a starting functional's band edges for screened exchange and correlation. Excitons, phonons and spin–orbit coupling, which usually lower absorption edges, are left out. Started from r²SCAN it averaged 0.1 eV above 24 simple solids' measured gaps, and started from HSE06 0.3, scattering by 0.2. From r²SCAN, shallow filled d levels left gaps too narrow, by 1.4 eV in CuCl and 0.5 in ZnO, probably partly because our basis is incomplete. The DFT code calculates the quasiparticle levels. Our own scripts extrapolate them in plane waves and k-points, interpolate the corrections onto the crystal's denser bands, and for heavy atoms may estimate spin–orbit coupling from its effect in r²SCAN.", "caveats": ["Our PAW files hold the 4f electrons of Sm in the core, as those of a trivalent ion, so its 4f moments and levels are left out unless a method treats that shell by name."]}, "notes": ["G₀W₀ from HSE06, by the DFT code, on the structure that r²SCAN+rVV10 relaxed in the DFT code, with the screening's full dependence on frequency and without spin–orbit coupling or phonons."], "values": {"band_gap_by_G₀W₀_from_HSE06_in_eV": 1.83, "least_direct_gap_by_G₀W₀_from_HSE06_in_eV": 1.83, "excess_of_the_least_direct_gap_over_the_band_gap_by_G₀W₀_from_HSE06_in_eV": 0}, "structure": {"cell": {"a": 4.571, "b": 20.313, "c": 14.19}, "sites": [["Ba", "4a", 0, 0.1186, 0], ["Ba", "4a", 0, 0.1292, 0.3657], ["Sm", "4a", 0, 0.2091, 0.6646], ["In", "4a", 0, 0.4437, 0.2482], ["Te", "4a", 0, 0.0474, 0.6315], ["Te", "4a", 0, 0.2923, 0.018], ["Te", "4a", 0, 0.3107, 0.3204], ["Te", "4a", 0, 0.358, 0.6808], ["Te", "4a", 0, 0.4959, 0.9205]], "relaxed_in": "r²SCAN+rVV10", "starting_structure": "a measured one from the Crystallography Open Database"}, "notes_on_the_results": {"notes": ["Band gap by G₀W₀: 1.83 eV, direct, at Γ.", "In HSE06, G₀W₀'s two edge states lie 1.36 eV apart. With bare exact exchange in place of HSE06's exchange and correlation they would lie 6.2 eV apart, so screening takes back 4.4 eV. The quasiparticles' weights Z are 0.78 at the top and 0.80 at the bottom.", "Convergence: 10 k-points, with the screening and the empty bands cut off at 100 eV, give an unconverged 1.74 eV. Extrapolating the mesh, from 5 and 10 points, changes that by +0.04 eV. Extrapolating the basis, by runs with harder PAW files and cutoffs of up to 260 eV on a coarser mesh, from r²SCAN, and by a remainder that is fitted to higher cutoffs in small cells, changes it by +0.05 eV. The numerical error is about ±0.06 eV, mostly from the basis.", "The 4f electrons of Sm are held in the core, so this is the gap between the other bands, and any 4f level inside it is missed. There is no harder PAW file with that core, so every run has the usual one for Sm. Spin–orbit coupling on In and Te can narrow the gap by tenths of an eV or more where their p or d states form a band edge, above all a degenerate one, and any change that the coupling has been found to make in this crystal's gap by another method is a guide to how much."], "on_the_method": {"caveats": ["The numerical error is about ±0.06 eV, mostly from the basis."], "uncertainty_of_the_calculation": {"band gap": "0.06 eV"}}}, "run_times": {"this_calculation": ["G₀W₀@HSE06 quasiparticle energies with their ground state (18 atoms, 5 k-points, 1,620 bands, 100 eV screening cutoff): 2.8 min on 16 vCPUs (AMD EPYC).", "G₀W₀@HSE06 quasiparticle energies with their ground state (18 atoms, 10 k-points, 1,620 bands, 100 eV screening cutoff): 3.6 min on 60 vCPUs (AMD EPYC).", "G₀W₀@r²SCAN quasiparticle energies with their ground state (18 atoms, 3 k-points, 1,620 bands, 100 eV screening cutoff): 3.7 min on 4 vCPUs (AMD EPYC).", "G₀W₀@r²SCAN quasiparticle energies with their ground state (18 atoms, 3 k-points, 1,742 bands, 105 eV screening cutoff): 62 s on 16 vCPUs (AMD EPYC).", "G₀W₀@r²SCAN quasiparticle energies with their ground state, 2 runs (18 atoms, 3 k-points): 3.4 min (3,303 bands, 165 eV screening cutoff) and 17 min (6,404 bands, 260 eV screening cutoff) on 60 vCPUs (AMD EPYC).", "r²SCAN+rVV10 single point with band energies (18 atoms, 20 k-points, bands at 1 k-point): 25 s on 4 vCPUs (AMD EPYC).", "Together these used 26 vCPU-hours."]}}